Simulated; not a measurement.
{"material": "amorphous SiO₂/largely crystalline HfO₂ with an oxide layer of 75% Ga and 25% Pr", "family": "dipole layers between amorphous silica and largely crystalline hafnia", "design": {"dopant": "Ga", "codopant": "Pr", "share": 25}, "added_cations_1e14_per_cm2": {"Ga": 5.44, "Pr": 1.81}, "method": "Learned potentials made this structure. NEP89 quenched the two films, and PET-MAD relaxed them, and then, with every mass set to 25 u, melted the middle of the stack at 5000 K, held it at 3200 K for 4.5 ps, cooled it to 1400 K in 9 ps and then to 100 K, and relaxed it. r²SCAN in our DFT code at 500 eV (PAW, Γ point, dipole correction) then relaxed it for up to 12 steps, towards 0.12 eV/Å. Atoms tagged 0 stayed where the potentials put them, and those tagged 2 moved as one body. The undoped stacks' and crystalline oxides' values were calculated beforehand in our DFT code, with the same PAW files. A threshold shift is the vacuum step of a blank, which is the same stack with a layer of HfO₂, less this stack's. The learned potential is poor for open 4f shells, so it melted La in place of Pr, and only the DFT relaxation tells the two apart. There Pr is trivalent, with its 4f electrons held in the core, so their levels are left out of the gap.", "check_against_measurements": "This method missed its check: for six elements, differences between mean shifts were 0.32 V off, where 0.25 was allowed and predicting no change gives 0.44. That supports a large change's direction, and not its size. The other quantities are unchecked. No measured shift was compared for Ga. No measured shift was compared for Pr.", "limits": "There is no silicon channel, gate metal or fixed charge, and the layer was put at the interface by hand. The potentials have no explicit long-range electrostatics. PET-MAD's energies favour large dipoles more than r²SCAN's do, so it probably exaggerates differences between layers. The slab's free faces can set its gap. The melt's height is fixed by an assumed volume for each oxide, which the added thickness mostly repeats.", "note": "This is one small glass. Its step scatters from glass to glass by 0.6 to 1.2 V, depending on the layer, so only the mean of many is a prediction. A state's shares are as our DFT code divides it among the atoms, and another division would give other shares.", "caution": "Some of these results are doubtful; see the notes after them.", "zero_of_the_shifts": "The blank only adds HfO₂ to HfO₂, which should shift nothing, yet its vacuum step lies 0.26 ± 0.05 V from that of the stack with no layer, for an unknown cause. So the zero of these shifts is unsure by about that much, and those from the blank were mostly more negative than the measured ones. This layer's mean shift is negative from the blank and positive from the stack with no layer, so the calculation doesn't show which way it moves a threshold.", "threshold_shift_of_all_cells_V": {"mean": -0.034, "standard_error": 0.068, "cells": 127, "mean_from_the_stack_with_no_layer": 0.227}, "r2SCAN": {"vacuum_step_hafnia_less_silica_eV": -1.109, "slab_gap_eV": 4.166, "highest_filled_state_shares": {"O": 0.95, "Si": 0.0, "Hf": 0.05, "Pr": 0.0, "Ga": 0.0}, "lowest_empty_state_shares": {"O": 0.55, "Si": 0.02, "Hf": 0.09, "Pr": 0.21, "Ga": 0.13}, "threshold_shift_V": -0.499, "largest_force_left_eV_per_angstrom": 0.095, "dopants": {"Ga": {"effective_coordination_number": 3.89, "oxygen_bond_angstrom": 1.845, "share_of_its_oxygens_on_Si": 0.45, "share_of_its_oxygens_on_Hf": 0.45}, "Pr": {"effective_coordination_number": 5.2, "oxygen_bond_angstrom": 2.388, "share_of_its_oxygens_on_Si": 0.42, "share_of_its_oxygens_on_Hf": 0.42}}, "Si_O_Si_bridges": 42, "oxygens_on_one_Si": 12, "O_O_bonds": 0}, "structure_from_the_learned_potentials": {"cell_angstrom": [10.5, 10.5, 29.0], "elements": "O O O Si O Si O Si O O O Si Si O Si O Si O O Si O O O Si Si O O O Si Si O Si O Si O Si O Si O Si O O Si O Si O O O O Si O O O O O O O O O O Si O Si O Si O O O O O Si O Hf Hf O Hf O O O O O O Hf O Hf Hf O Hf O Hf O O O O O Hf Hf Hf O O Hf O Hf O O O O Hf Hf O O O Hf O O O Hf O O Hf O O O Hf O O O O O O Hf O Hf O O O Hf O O Hf O O Hf O O Pr O Ga Ga O Ga Ga O Ga Ga Pr O O O O O O O O", "tags": "11101001101000111110100100000011100101010110010010110101001111001000111022211212212212111122111211121212112121212212112221222121211121221212122111111111111111111111", "positions_angstrom": [[2.608, 5.937, 10.162], [6.522, 3.988, 15.096], [4.363, 0.371, 9.921], [3.048, 6.274, 8.669], [5.656, 6.34, 10.506], [3.704, 4.766, 6.203], [3.866, 1.414, 7.714], [6.247, 9.28, 11.356], [6.562, 0.359, 11.293], [5.513, 8.206, 5.589], [9.346, 4.157, 12.927], [8.765, 9.824, 6.521], [5.03, 0.634, 8.531], [2.208, 0.648, 5.765], [1.128, 6.874, 13.049], [5.182, 6.582, 13.393], [5.658, 7.378, 9.232], [7.257, 8.586, 12.413], [8.54, 1.556, 10.015], [8.962, 6.721, 6.713], [4.309, 9.151, 17.513], [8.94, 5.704, 7.992], [10.147, 10.12, 5.677], [2.712, 4.858, 11.343], [7.987, 1.631, 8.508], [7.657, 6.452, 5.742], [0.04, 3.918, 9.15], [5.44, 9.821, 7.639], [5.764, 9.775, 6.032], [8.961, 4.293, 8.789], [4.223, 4.69, 11.916], [5.49, 5.73, 12.013], [1.169, 1.496, 9.187], [3.611, 1.467, 6.113], [2.461, 5.691, 5.6], [5.501, 9.69, 16.541], [8.666, 0.412, 7.711], [7.771, 1.364, 11.435], [1.766, 6.825, 7.847], [1.025, 10.401, 9.251], [6.324, 6.992, 7.786], [8.346, 4.484, 10.29], [10.364, 1.169, 12.571], [6.371, 1.542, 8.581], [6.106, 6.777, 6.181], [10.408, 6.422, 14.071], [8.414, 3.063, 7.859], [5.112, 5.533, 5.777], [2.043, 9.692, 10.461], [1.471, 6.856, 6.238], [6.397, 8.676, 9.854], [10.242, 9.73, 10.055], [4.819, 0.511, 5.437], [0.203, 1.696, 14.051], [8.879, 8.308, 7.118], [7.277, 2.789, 11.942], [3.632, 4.993, 7.824], [3.628, 3.132, 5.791], [1.714, 5.439, 12.501], [0.196, 2.23, 11.425], [0.648, 9.193, 11.308], [6.872, 9.718, 17.371], [1.202, 9.896, 6.183], [1.726, 8.403, 5.704], [8.099, 4.19, 11.901], [1.096, 9.805, 7.788], [4.09, 7.516, 8.867], [7.354, 10.024, 5.705], [0.611, 10.214, 12.54], [2.219, 3.478, 10.667], [0.861, 2.836, 10.072], [10.402, 6.494, 5.971], [4.031, 9.321, 23.129], [9.288, 9.316, 23.141], [5.178, 0.568, 23.563], [7.833, 9.408, 19.107], [6.902, 4.156, 19.964], [0.252, 2.316, 21.745], [8.807, 0.774, 12.517], [5.504, 5.82, 21.744], [5.174, 4.071, 23.558], [7.072, 7.608, 19.788], [4.027, 5.817, 23.128], [8.034, 2.316, 21.558], [3.302, 9.38, 19.301], [1.369, 0.568, 22.027], [1.659, 3.958, 14.929], [7.876, 3.387, 16.425], [1.138, 2.41, 18.097], [5.977, 5.747, 15.568], [0.255, 9.318, 21.746], [8.029, 5.82, 21.558], [1.463, 7.284, 19.922], [4.952, 0.631, 15.989], [0.589, 7.457, 16.451], [1.364, 7.567, 22.023], [0.202, 4.222, 18.123], [2.733, 2.502, 19.464], [3.115, 1.028, 12.818], [2.738, 0.573, 23.502], [0.421, 0.41, 18.313], [10.431, 7.562, 23.556], [0.174, 7.607, 18.4], [5.174, 7.568, 23.56], [0.778, 0.375, 16.327], [9.035, 0.979, 18.749], [7.992, 0.568, 23.52], [2.988, 5.823, 19.508], [4.028, 2.317, 23.131], [6.514, 2.476, 17.747], [2.777, 5.814, 21.54], [7.414, 6.986, 14.887], [1.365, 4.066, 22.024], [2.783, 9.329, 21.541], [8.502, 1.727, 15.783], [5.509, 9.321, 21.75], [7.634, 2.262, 19.44], [6.97, 5.222, 12.388], [2.734, 4.069, 23.497], [9.286, 2.314, 23.141], [0.249, 5.815, 21.741], [8.818, 3.569, 18.35], [7.989, 7.568, 23.514], [6.619, 4.068, 22.04], [10.431, 4.065, 23.559], [9.231, 9.372, 14.974], [2.781, 2.316, 21.54], [3.602, 2.953, 16.582], [2.735, 7.57, 23.492], [8.705, 7.634, 17.549], [9.241, 7.583, 15.574], [2.164, 7.812, 13.807], [9.283, 5.814, 23.14], [6.908, 5.437, 17.322], [7.988, 4.067, 23.514], [8.038, 9.326, 21.559], [7.753, 5.815, 19.136], [10.435, 0.565, 23.561], [1.761, 9.153, 18.096], [6.623, 0.569, 22.044], [6.749, 0.475, 19.926], [5.508, 2.318, 21.75], [6.618, 7.569, 22.041], [1.888, 5.431, 17.67], [9.694, 4.47, 16.115], [2.525, 1.613, 14.794], [9.792, 5.83, 19.022], [6.253, 8.062, 13.785], [2.812, 4.567, 16.244], [5.338, 8.644, 15.28], [9.749, 0.567, 15.287], [3.626, 10.465, 11.492], [4.766, 9.108, 12.014], [4.864, 1.863, 17.359], [10.439, 4.519, 14.373], [2.793, 8.004, 15.943], [9.869, 9.258, 19.122], [1.688, 0.563, 19.907], [0.523, 7.673, 11.742], [1.384, 4.154, 19.915], [4.007, 5.928, 15.999], [3.934, 4.057, 19.275], [3.976, 1.014, 18.793], [4.007, 7.501, 19.442]]}, "structure_after_r2SCAN": {"cell_angstrom": [10.5, 10.5, 29.0], "elements": "O O O Si O Si O Si O O O Si Si O Si O Si O O Si O O O Si Si O O O Si Si O Si O Si O Si O Si O Si O O Si O Si O O O O Si O O O O O O O O O O Si O Si O Si O O O O O Si O Hf Hf O Hf O O O O O O Hf O Hf Hf O Hf O Hf O O O O O Hf Hf Hf O O Hf O Hf O O O O Hf Hf O O O Hf O O O Hf O O Hf O O O Hf O O O O O O Hf O Hf O O O Hf O O Hf O O Hf O O Pr O Ga Ga O Ga Ga O Ga Ga Pr O O O O O O O O", "tags": "11101001101000111110100100000011100101010110010010110101001111001000111022211212212212111122111211121212112121212212112221222121211121221212122111111111111111111111", "positions_angstrom": [[2.595, 5.931, 10.153], [6.296, 3.939, 14.967], [4.345, 0.332, 9.91], [3.048, 6.274, 8.669], [5.638, 6.281, 10.452], [3.704, 4.766, 6.203], [3.866, 1.414, 7.714], [6.245, 9.249, 11.334], [6.532, 0.324, 11.265], [5.513, 8.206, 5.589], [9.251, 4.045, 12.85], [8.765, 9.824, 6.521], [5.03, 0.634, 8.531], [2.208, 0.648, 5.765], [1.022, 6.797, 12.967], [5.043, 6.517, 13.307], [5.654, 7.358, 9.221], [7.197, 8.522, 12.412], [8.525, 1.554, 10.016], [8.962, 6.721, 6.713], [4.021, 9.115, 17.376], [8.94, 5.704, 7.992], [10.147, 10.12, 5.677], [2.68, 4.816, 11.298], [7.987, 1.631, 8.508], [7.657, 6.452, 5.742], [0.04, 3.918, 9.15], [5.44, 9.821, 7.639], [5.764, 9.775, 6.032], [8.961, 4.293, 8.789], [4.196, 4.618, 11.835], [5.435, 5.676, 11.951], [1.137, 1.481, 9.145], [3.611, 1.467, 6.113], [2.461, 5.691, 5.6], [5.199, 9.652, 16.394], [8.666, 0.412, 7.711], [7.701, 1.37, 11.404], [1.766, 6.825, 7.847], [1.0, 10.389, 9.247], [6.324, 6.992, 7.786], [8.301, 4.482, 10.259], [10.306, 1.153, 12.526], [6.371, 1.542, 8.581], [6.106, 6.777, 6.181], [10.26, 6.341, 13.935], [8.414, 3.063, 7.859], [5.112, 5.533, 5.777], [1.998, 9.682, 10.462], [1.471, 6.856, 6.238], [6.4, 8.644, 9.841], [10.2, 9.722, 10.018], [4.819, 0.511, 5.437], [0.101, 1.688, 14.01], [8.879, 8.308, 7.118], [7.133, 2.787, 11.845], [3.632, 4.993, 7.824], [3.628, 3.132, 5.791], [1.651, 5.371, 12.437], [0.201, 2.198, 11.393], [0.588, 9.164, 11.276], [6.574, 9.697, 17.2], [1.202, 9.896, 6.183], [1.726, 8.403, 5.704], [8.005, 4.16, 11.847], [1.096, 9.805, 7.788], [4.09, 7.516, 8.867], [7.354, 10.024, 5.705], [0.492, 10.17, 12.516], [2.224, 3.438, 10.603], [0.852, 2.812, 10.041], [10.402, 6.494, 5.971], [3.745, 9.2, 22.979], [9.001, 9.195, 22.991], [4.891, 0.447, 23.413], [7.601, 9.283, 18.891], [6.612, 4.004, 19.821], [-0.035, 2.195, 21.595], [8.736, 0.824, 12.5], [5.217, 5.699, 21.594], [4.887, 3.95, 23.408], [6.821, 7.486, 19.62], [3.741, 5.696, 22.979], [7.747, 2.195, 21.408], [3.033, 9.33, 19.184], [1.082, 0.447, 21.877], [1.507, 3.878, 14.856], [7.647, 3.32, 16.292], [0.846, 2.304, 17.955], [5.782, 5.703, 15.438], [-0.032, 9.197, 21.596], [7.742, 5.698, 21.408], [1.157, 7.146, 19.786], [4.637, 0.601, 15.864], [0.34, 7.379, 16.315], [1.077, 7.446, 21.873], [-0.067, 4.135, 17.967], [2.451, 2.423, 19.307], [3.034, 0.935, 12.826], [2.451, 0.452, 23.352], [0.157, 0.3, 18.178], [10.144, 7.441, 23.406], [-0.104, 7.54, 18.253], [4.887, 7.447, 23.41], [0.571, 0.262, 16.204], [8.744, 0.827, 18.519], [7.705, 0.447, 23.37], [2.708, 5.75, 19.377], [3.742, 2.196, 22.981], [6.29, 2.385, 17.595], [2.49, 5.693, 21.39], [7.189, 6.99, 14.818], [1.078, 3.945, 21.874], [2.496, 9.208, 21.392], [8.284, 1.683, 15.606], [5.222, 9.2, 21.6], [7.383, 2.111, 19.293], [6.917, 5.216, 12.365], [2.448, 3.948, 23.348], [8.999, 2.192, 22.991], [-0.038, 5.694, 21.591], [8.585, 3.446, 18.243], [7.702, 7.448, 23.365], [6.333, 3.948, 21.89], [10.144, 3.944, 23.409], [9.054, 9.355, 14.761], [2.495, 2.195, 21.39], [3.326, 2.868, 16.61], [2.448, 7.449, 23.342], [8.482, 7.78, 17.348], [9.036, 7.589, 15.389], [2.046, 7.728, 13.743], [8.996, 5.693, 22.99], [6.734, 5.365, 17.187], [7.701, 3.946, 23.364], [7.751, 9.205, 21.409], [7.469, 5.658, 19.056], [10.148, 0.444, 23.412], [1.503, 9.049, 17.981], [6.337, 0.448, 21.894], [6.49, 0.347, 19.77], [5.221, 2.197, 21.601], [6.332, 7.448, 21.891], [1.64, 5.38, 17.535], [9.498, 4.365, 15.999], [2.346, 1.52, 14.816], [9.476, 5.771, 18.798], [6.01, 8.068, 13.683], [2.623, 4.494, 16.179], [5.032, 8.615, 15.14], [9.555, 0.535, 15.148], [3.605, 10.44, 11.491], [4.759, 9.07, 12.003], [4.635, 1.775, 17.288], [10.309, 4.44, 14.291], [2.568, 7.864, 15.92], [9.64, 9.168, 19.078], [1.428, 0.466, 19.759], [0.46, 7.629, 11.658], [1.089, 4.049, 19.766], [3.822, 5.845, 15.925], [3.648, 3.983, 19.18], [3.738, 0.932, 18.709], [3.708, 7.432, 19.28]]}, "notes_on_the_results": {"known_limit": "Where our DFT code holds a lanthanide's 4f shell in the core, it uses pslibrary's PAW files with an added f projector. That projector was set by agreement with VASP, so a repeat in VASP isn't wholly independent. "}, "run_times": ["melt and quench of 2 cells with the learned potential PET-MAD, 64 runs (164 atoms): 2,189 to 5,315 s each on 4 vCPUs (AMD EPYC, Intel Xeon).", "r²SCAN relaxation in our DFT code, 127 runs (164 atoms): 112 to 1,288 s each on 16 vCPUs (AMD EPYC, Intel Xeon).", "HSE06 single point in our DFT code, 4 runs (164 atoms): 423 to 804 s each on 16 vCPUs (AMD EPYC, Intel Xeon).", "r²SCAN relaxation in our DFT code (164 atoms): 599 s on 16 vCPUs (AMD EPYC)."]}